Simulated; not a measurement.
{"formula": "BaLaGa3O7", "space_group": "Cmm2", "property": "piezoelectric response", "method": {"name": "r²SCAN, from the Berry phases and stresses of strained cells, the Born charges and the vibrations at Γ, at 0 K", "program": "dft", "known_error": "In our tests of r²SCAN on three crystals like wurtzite, d₃₃ was 2 to 20% from the measured one, and a soft crystal's coefficients, or those whose electrons' and atoms' parts largely cancel, can be much further off."}, "notes": ["The coefficients are the independent ones of one domain, in Voigt's notation, with x along a and y in the plane of a and b. e is for a held strain, and d for a free crystal. Both change sign in the inverted crystal.", "The remaining notes are on the crystal's structure and ground state.", "The gap in r²SCAN is typically 20 to 30% too narrow, by our tests."], "values": {"largest_longitudinal_e_C_per_m2": 0.56, "largest_longitudinal_d_pC_per_N": 7.1, "largest_shear_d_pC_per_N": 15.9, "size_of_hydrostatic_d_pC_per_N": 2.4, "largest_longitudinal_g_mV_m_per_N": 66.1, "largest_thickness_coupling_k2_percent": 2.1, "largest_shear_thickness_coupling_k2_percent": 6.2, "largest_clamped_film_e31f_C_per_m2": 0.55, "largest_harvesting_figure_GPa": 2.7, "e_C_per_m2": {"e15": -0.32, "e24": 0.48, "e31": 0.06, "e32": 0.31, "e33": 0.32}, "d_pC_per_N": {"d15": -6.9, "d24": 15.9, "d31": -1.0, "d32": 1.6, "d33": 1.8}, "elastic_constants_GPa": {"C11": 203, "C12": 73.8, "C13": 76.2, "C22": 169, "C23": 61.5, "C33": 163, "C44": 30.2, "C55": 45.9, "C66": 44.1}}, "structure": {"cell": {"a": 11.473, "b": 11.628, "c": 5.42}, "sites": [["Ba", "4e", 0, 0.1625, 0], ["La", "4d", 0.3384, 0, 0.0168], ["Ga", "4c", 0.25, 0.25, 0.498], ["Ga", "4d", 0.1488, 0, 0.4743], ["Ga", "4e", 0, 0.3609, 0.5368], ["O", "2a", 0, 0, 0.3565], ["O", "2b", 0, 0.5, 0.7061], ["O", "4d", 0.1596, 0, 0.8051], ["O", "4e", 0, 0.3748, 0.2037], ["O", "8f", 0.1274, 0.2955, 0.6927], ["O", "8f", 0.2166, 0.123, 0.3021]], "relaxed_in": "r²SCAN", "starting_structure": "a calculated one from the Alexandria database"}, "ground_state": {"method": "r²SCAN", "program": "dft", "energy_above_hull_meV_per_atom": 0, "magnetic_order": "none"}, "notes_on_the_results": {"notes": ["The longitudinal e is largest in size along (x, y, z) = (0.00, 0.75, 0.67), at +0.56 C/m². Of that, +0.04 comes from the electrons with the atoms held, and +0.52 from the atoms' shifts, to which the vibration at 94 cm⁻¹ (32% La, 32% Ga and 27% O, by kinetic energy) gives +0.27.", "A plate's most nearly longitudinal thickness vibration has a coupling k² of up to 2.1%, with the plate's normal along (x, y, z) = (0.00, 0.71, 0.71). Along it, the static permittivity with the cell held is 11.3, and the stiffness against stretching is 144 GPa. A shear thickness vibration's k² is up to 6.2%, with the normal along b. Its motion is along (x, y, z) = (0.00, 0.00, 1.00), with an e of 0.48 C/m² in size and a stiffness at zero field of 30.2 GPa. The static permittivity along that normal is 12.9.", "In a film that its substrate holds in the plane, the transverse coefficient e₃₁,f, which is the charge on its faces for a stretch in the plane, is up to 0.55 C/m² in size, with the film's normal along (x, y, z) = (0.17, 0.88, 0.44). With that normal, e₃₁,f is −0.55 C/m² for a stretch along (x, y, z) = (0.27, −0.47, 0.84), against −0.17 for one across that. Of the −0.55, −0.05 comes from the electrons with the atoms held, and −0.50 from the atoms' shifts, to which the vibration at 94 cm⁻¹ (32% La, 32% Ga and 27% O, by kinetic energy) gives −0.45. The harvesting figure e₃₁,f²/ε is up to 2.7 GPa, with the normal along (x, y, z) = (0.14, 0.87, 0.47), where the film's relative permittivity is 12.5.", "In size, the largest longitudinal d is 7.1 pC/N, along (x, y, z) = (0.00, 0.79, 0.61). The largest voltage coefficient g of a plate with electrodes on its faces, which is d over the free crystal's permittivity, both along its normal, is 66.1 mV m/N, along (x, y, z) = (0.00, 0.75, 0.66). The largest shear coefficient of any cut is 15.9 pC/N in size, with the field along b, and the shear in a plane that contains the field. The hydrostatic coefficient, which is the polarisation that an equal pressure on all sides gives, is 2.4 pC/N in size. For a field along the polar axis, in whichever sense gives the larger result, the least of the three principal strain coefficients is −1.0 pC/N."]}, "run_times": {"this_property": ["r²SCAN DFPT Γ-point phonons, permittivity and Born charges with their ground state (24 atoms, 24 k-points, further k-points of its own for the field's response): 6.0 min on 4 vCPUs (Intel Xeon Platinum 8488C).", "r²SCAN single point with Berry-phase polarisation, 7 runs (24 atoms, 45 k-points): 52 s to 6.2 min each on 4 vCPUs, summing to 16 min.", "Together these used 88 vCPU-minutes."]}}